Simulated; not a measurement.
{"formula": "Sr2CmOsO6", "space_group": "P2_1/c", "property": "relaxed structure and formation energy", "method": {"name": "r²SCAN", "program": "dft", "known_error": "On compounds of Pa to Cm in our tests, with or without rVV10, it missed over 50 measured formation enthalpies by 0.07 to 0.08 eV per atom and 147 volumes by 2.2% on average."}, "notes": ["DFT took every step of the relaxation. No distortion of lower symmetry was looked for, except any that an order of spins or orbitals brings, so the crystal may be unstable against one.", "The values with spin–orbit coupling rest on a further run, with no atom moved and the spins started along c. All the others leave it out. With Pa to Cm we haven't tested the coupling's effect on the formation energy against measurement, and it can differ much between functionals and between programs.", "The hull is built from a list of measured and predicted phases of these elements, in the same method. Most of those were relaxed by a learned potential and then loosely by DFT, which in a few left the potential's cell as it was.", "In our tests the cohesive energies of 22 transition metals missed by 0.4 eV per atom on average, and a compound carries its elements' errors in proportion.", "In our tests the cohesive energies of Th to Cm missed by up to 1 eV per atom.", "The density takes Cm's mass number as 247.", "A label such as O1 counts that element's sites, in the structure's order.", "Our list of phases has no other structure of this formula, so none was compared.", "Nearly all the compounds of Cm from which the hull is built are copies of like elements' compounds, so a missing competing phase is likelier than usual.", "Curium has no stable isotope, so this crystal is radioactive.", "The magnetic orders were compared without spin–orbit coupling, which is strong on Os, and can change which is lowest.", "r²SCAN can choose the wrong magnetic order, or give one to a crystal that really has none."], "caution": "Some of these results are doubtful; see the notes after them.", "structure": {"cell": {"a": 5.826, "b": 5.917, "c": 10.085, "beta": 124.8}, "sites": [["Sr", "4e", 0.2612, 0.0415, 0.7507], ["Cm", "2a", 0, 0, 0], ["Os", "2d", 0.5, 0, 0.5], ["O", "4e", 0.1867, 0.0247, 0.2704], ["O", "4e", 0.2728, 0.692, 0.0431], ["O", "4e", 0.3583, 0.2285, 0.0459]], "relaxed_in": "r²SCAN", "before_relaxation": {"source": "a guess, made by putting other elements into another crystal's structure, with its cell estimated from like compounds, by learned potentials and a fit to DFT's volumes", "space_group": "P2_1/c", "cell": {"a": 5.844, "b": 5.864, "c": 10.113, "beta": 125.16}, "sites": [["Sr", "4e", 0.2601, 0.0396, 0.751], ["Cm", "2a", 0, 0, 0], ["Os", "2d", 0.5, 0, 0.5], ["O", "4e", 0.1863, 0.0247, 0.2694], ["O", "4e", 0.2729, 0.6934, 0.0428], ["O", "4e", 0.3565, 0.2282, 0.0457]]}}, "values": {"formation_energy_eV_per_atom": -2.637, "energy_above_hull_meV_per_atom": 0, "cohesive_energy_eV_per_atom": 5.89, "band_gap_eV": 0.76, "gap_is_direct": false, "least_direct_gap_eV": 1.2, "density_g_per_cm3": 8.24, "volume_Å3_per_atom": 14.27, "magnetic_order": "ferrimagnetic", "kind_of_order_is_decided_in_this_method": true, "net_moment_μB_per_formula_unit": 4.0, "formation_energy_with_spin_orbit_eV_per_atom": -2.637, "band_gap_with_spin_orbit_eV": 0.67, "dimensions_of_bonding": 3, "is_polar": false, "nearest_neighbours_Å": {"Os–O": 1.97, "Cm–O": 2.29, "Sr–O": 2.53}, "neighbours": {"Sr": "8 O at 2.53 to 2.95 Å [2 more O at 3.37 to 3.40 Å]", "Cm": "6 O (4 at 2.29 and 2 at 2.30 Å) [CmO₆ octahedron]", "Os": "6 O (4 at 1.97 and 2 at 1.98 Å) [OsO₆ octahedron]", "O1": "1 Os at 1.97 Å, 1 Cm at 2.29 Å and 2 Sr at 2.53 and 2.63 Å", "O2": "1 Os at 1.97 Å, 1 Cm at 2.29 Å and 3 Sr (1 at 2.54, 1 at 2.78 and 1 at 2.95 Å)", "O3": "1 Os at 1.98 Å, 1 Cm at 2.30 Å and 3 Sr (1 at 2.55, 1 at 2.79 and 1 at 2.91 Å)"}, "shortest_distances_of_other_pairs_Å": {"Sr–Os": 3.41, "Sr–Cm": 3.42}, "lowest_mixture_of_other_formulas": [{"formula": "Sr3OsO6", "space_group": "P-1", "share_of_atoms": 0.667, "formation_energy_eV_per_atom": -2.449, "structure_is_by_analogy": true}, {"formula": "Cm3OsO7", "space_group": "Pna2_1", "share_of_atoms": 0.22, "formation_energy_eV_per_atom": -2.834, "structure_is_by_analogy": true}, {"formula": "Cm2O3", "space_group": "Ia-3", "share_of_atoms": 0.1, "formation_energy_eV_per_atom": -3.499, "structure_is_by_analogy": true}, {"formula": "Os", "share_of_atoms": 0.013}], "energy_above_that_mixture_meV_per_atom": -31}, "notes_on_the_results": {"notes": ["Through its 8 O, Sr shares faces with 1 Cm and 1 Os, edges with 4 Sr, 2 Cm and 2 Os, and corners with 6 Sr, 1 Cm and 1 Os. Through its 6 O, Cm shares faces with 2 Sr, edges with 4 Sr, and corners with 2 Sr and 6 Os. Through its 6 O, Os shares faces with 2 Sr, edges with 4 Sr, and corners with 2 Sr and 6 Cm.", "The formation energy is relative to fcc Sr (ferromagnetic in r²SCAN, unlike the real metal; the moments lower that metal by about 8 meV per Sr atom), antiferromagnetic distorted double hcp Cm, hcp Os and O₂ molecules.", "The relaxed crystal is itself among the listed phases, one built by analogy with a form of Sr₂YOsO₆.", "The band gap runs from the top of the valence bands at the zone-boundary point k = (0.5, 0.5, −0.5) in the minority spin to the bottom of the conduction bands at Γ in the other. The least direct gap within one spin lies at Γ. Here k is in the reciprocal axes of the conventional cell.", "Without a U, the gap in r²SCAN of a compound with moments on an open d shell can be several times too narrow."]}, "run_times": {"relaxation_and_ground_state": ["r²SCAN single point, 3 runs (20 atoms, 36 k-points, spin-polarised): from 66 s (light settings) to 1.9 min on 4 vCPUs (Intel Xeon), summing to 4.4 min.", "r²SCAN single point, 26 runs (spin-polarised): from 15 s (40 atoms, 24 k-points, light settings) to 4.3 min (40 atoms, 70 k-points) on 16 vCPUs, summing to 21 min.", "r²SCAN relaxation, 4 runs (spin-polarised): from 74 s (20 atoms, 72 k-points, 7 steps) to 8.9 min (40 atoms, 32 k-points, 7 steps) on 16 vCPUs, summing to 17 min.", "r²SCAN single point with band energies, 4 runs (20 atoms, spin-polarised): from 35 s (48 k-points, bands at 15 k-points) to 1.7 min (140 k-points, bands at 151 k-points) on 16 vCPUs (Intel Xeon), summing to 4.5 min.", "r²SCAN+SOC single point with band energies (20 atoms, 48 k-points, bands at 15 k-points): 3.5 min on 16 vCPUs (Intel Xeon).", "Together these used 12 vCPU-hours."]}}